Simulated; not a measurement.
{"formula": "CsAg4Mn3Cl12", "space_group": "R32", "property": "electric field gradients and quadrupole couplings", "method": {"name": "r²SCAN+U+rVV10 (U = 1.7 eV on Mn)", "program": "dft", "known_error": "In our tests on 74 crystals, none a known magnet or with a U, 83 quadrupole couplings lay typically 10% from the measured ones, but small ones can be far off, and in four salts with nearly degenerate d orbitals Fe's Mössbauer splittings were mostly 1.6 to 3 times too large."}, "notes": ["The gradients are for atoms at rest. Vzz is the tensor's principal value of largest size. A coupling is the size of eQVzz/h, for the isotope's tabulated quadrupole moment Q (Stone, IAEA, INDC(NDS)-0833, 2021). A site's number counts its element's sites in the structure's order.", "The gradients are those of the magnetic state, whose order, uneven filling of the orbitals or slight distortion can give a site a gradient or an asymmetry that the structure's symmetry forbids. Where it makes a site's atoms differ, the largest is given. An NQR line leaves out the hyperfine field of that order, which would split it.", "The remaining notes are on the crystal's structure and ground state.", "r²SCAN+U+rVV10 can choose the wrong magnetic order, or give one to a crystal that really has none."], "caution": "Some of these results are doubtful; see the notes after them.", "structure": {"cell": {"a": 14.553, "c": 8.617}, "sites": [["Cs", "3a", 0, 0, 0], ["Ag", "3b", 0, 0, 0.5], ["Ag", "9e", 0.4276, 0, 0.5], ["Mn", "9d", 0.5698, 0, 0], ["Cl", "9e", 0.6006, 0, 0.5], ["Cl", "9e", 0.8311, 0, 0.5], ["Cl", "18f", 0.0831, 0.249, 0.1634]], "relaxed_in": "r²SCAN+U+rVV10 (U = 1.7 eV on Mn)", "starting_structure": "a calculated one from the Alexandria database"}, "values": {"sites": {"Cs": {"Vzz_1e21_V_per_m2": 7.34, "asymmetry": 0.0, "isotope": "133Cs", "quadrupole_coupling_size_MHz": 0.609, "highest_NQR_line_MHz": 0.131}, "Ag1": {"Vzz_1e21_V_per_m2": 18.0, "asymmetry": 0.0}, "Ag2": {"Vzz_1e21_V_per_m2": 8.18, "asymmetry": 0.11}, "Mn": {"Vzz_1e21_V_per_m2": 0.15, "asymmetry": 0.86, "isotope": "55Mn", "quadrupole_coupling_size_MHz": 1.22, "highest_NQR_line_MHz": 0.329}, "Cl1": {"Vzz_1e21_V_per_m2": -12.9, "asymmetry": 0.29, "Vzz_axis": "at 85° to its shortest bond (to Mn)", "isotope": "35Cl", "quadrupole_coupling_size_MHz": 25.4, "highest_NQR_line_MHz": 12.9}, "Cl2": {"Vzz_1e21_V_per_m2": -9.75, "asymmetry": 0.83, "Vzz_axis": "at 90° to its shortest bond (to Ag)", "isotope": "35Cl", "quadrupole_coupling_size_MHz": 19.3, "highest_NQR_line_MHz": 10.7}, "Cl3": {"Vzz_1e21_V_per_m2": 10.7, "asymmetry": 0.24, "Vzz_axis": "at 18° to its shortest bond (to Mn)", "isotope": "35Cl", "quadrupole_coupling_size_MHz": 21.2, "highest_NQR_line_MHz": 10.7}}}, "ground_state": {"method": "r²SCAN+U+rVV10", "program": "dft", "energy_above_hull_meV_per_atom": 98, "magnetic_order": "ferromagnetic"}, "notes_on_the_results": {"notes": ["By Löwdin's projections, Cl1's p orbital along the axis of Vzz holds 1.96 electrons, and the two across it 1.81 each on average; Cl2's p orbital along the axis of Vzz holds 1.97 electrons, and the two across it 1.83 each on average; Cl3's p orbital along the axis of Vzz holds 1.76 electrons, and the two across it 1.91 each on average. These counts move charge from anions to cations, so they compare only between sites with like neighbours, and to about 0.03 electron. In our tests an imbalance of under 0.2 electron followed the gradient poorly.", "At Cs, Ag1, Ag2 and Mn, a coarser mesh of k-points may change the gradient by up to a quarter, or by 0.04 × 10²¹ V/m² where it is small.", "Where the asymmetry is near 1, Vzz's sign and axis say little.", "The remaining notes are on the crystal's structure and ground state.", "The crystal's relaxation moved far from the starting structure.", "The electrons with a U may settle in several states, and this is the lowest that a search found in this cell.", "The ground state's Fermi level lies about 0.1 eV below a gap of about 2.9 eV, with 1 hole between them for every 20 atoms. A functional without exact exchange, or a high symmetry, can spread out a carrier that the real crystal traps.", "The crystal comes out as a metal with its U, which suits insulators: a U favours moments, and an order of charges or orbitals that would open a gap can be missed."]}, "run_times": {"this_property": ["r²SCAN+U+rVV10 single point with electric field gradients, 2 runs (20 atoms, spin-polarised): 3.3 min (6×6×6 k-mesh) and 4.4 min (392 k-points) on 16 vCPUs (Intel Xeon).", "r²SCAN+U+rVV10 single point (20 atoms, 6×6×6 k-mesh, spin-polarised): 71 s on 16 vCPUs (AMD EPYC).", "Together these used 2.4 vCPU-hours."]}}